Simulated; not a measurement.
{"formula": "ScGa", "space_group": "Cmmm", "property": "Bader charges", "method": {"name": "r²SCAN, with Bader's analysis of the density", "program": "our DFT code", "known_error": "In our tests on over 100 crystals, our DFT code's and VASP's mean charges of an element differed by 0.01 e in the median, and by about 0.3 e at most, in perchlorates, where our DFT code's match a calculation with all the electrons."}, "notes": ["A Bader charge is not an oxidation state: in a salt it's usually smaller, and in an alloy it also counts how the atoms share the space.", "Our own script averages the atoms' charges, and gives any maximum of the density on a bond between two like atoms of a non-metal or metalloid to those atoms.", "Electrons between the atoms, as in an electride, count as an atom's unless the density has a maximum there."], "caution": "The crystal's structure or ground state is in some doubt; see the notes after the results.", "values": {"mean_charges_e": {"Sc": 1.35, "Ga": -1.35}, "mean_basin_volumes_Å3": {"Sc": 12.4, "Ga": 24.8}}, "structure": {"cell": {"a": 6.327, "b": 7.729, "c": 3.044}, "sites": [["Sc", "4i", 0, 0.2246, 0], ["Ga", "4h", 0.2892, 0, 0.5]], "relaxed_in": "r²SCAN", "starting_structure": "a calculated one from the Alexandria database"}, "ground_state": {"method": "r²SCAN", "program": "our DFT code", "energy_above_hull_meV_per_atom": 36, "magnetic_order": "antiferromagnetic"}, "notes_on_the_results": {"notes": ["The remaining notes are on the crystal's structure and ground state.", "The crystal lies 36 meV per atom above another structure of this formula, a measured one (COD 2310243) in space group Cmcm.", "DFT often gives a metal weak moments that the real one lacks, so this one's may not be real."]}, "run_times": {"this_property": ["Our DFT code, r²SCAN single point with Bader charges (8 atoms, 1,440 k-points, spin-polarised): 33 s on 16 vCPUs (AMD EPYC)."]}}